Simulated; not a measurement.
{"formula": "LaNi3Ga2", "space_group": "P6/mmm", "property": "electric field gradients and quadrupole couplings", "method": {"name": "r²SCAN", "program": "our DFT code", "known_error": "In our tests on 74 crystals, 83 quadrupole couplings of various elements lay typically 10% from the measured ones, and within 25% four times in five, though small ones can be far off."}, "notes": ["The gradients are for atoms at rest. Vzz is the tensor's principal value of largest size. A coupling is the size of eQVzz/h, for the isotope's tabulated quadrupole moment Q (Stone, IAEA, INDC(NDS)-0833, 2021).", "The gradient at Ni is less sure than the known error says. In our repeats of gradients over 0.3 × 10²¹ V/m² that passed our other checks, our DFT code's and VASP's sizes differed by over a quarter at 17 of 48 sites of Ni and 12 of 44 of Ir, against 4% of all others."], "caution": "Some of these results are doubtful; see the notes after them.", "structure": {"cell": {"a": 5.34, "c": 3.783}, "sites": [["La", "1a", 0, 0, 0], ["Ni", "3g", 0.5, 0, 0.5], ["Ga", "2c", "1/3", "2/3", 0]], "relaxed_in": "r²SCAN", "starting_structure": "a calculated one from the Open Quantum Materials Database"}, "values": {"sites": {"La": {"Vzz_1e21_V_per_m2": 8.4, "asymmetry": 0.0, "isotope": "139La", "quadrupole_coupling_size_MHz": 41.9, "highest_NQR_line_MHz": 8.97}, "Ni": {"Vzz_1e21_V_per_m2": -1.07, "asymmetry": 0.23, "isotope": "61Ni", "quadrupole_coupling_size_MHz": 4.18, "highest_NQR_line_MHz": 2.11}, "Ga": {"Vzz_1e21_V_per_m2": -7.78, "asymmetry": 0.0, "Vzz_axis": "along c", "isotope": "69Ga", "quadrupole_coupling_size_MHz": 32.1, "highest_NQR_line_MHz": 16.1}}}, "ground_state": {"method": "r²SCAN", "program": "our DFT code", "energy_above_hull_meV_per_atom": 13, "magnetic_order": "none"}, "notes_on_the_results": {"notes": ["By Löwdin's projections, Ga's p orbital along the axis of Vzz holds 0.96 electrons, and the two across it 0.78 each on average. These counts move charge from anions to cations, so they compare only between sites with like neighbours, and to about 0.03 electron. In our tests an imbalance of under 0.2 electron followed the gradient poorly.", "At La and Ni, a coarser mesh of k-points may change the gradient by up to a quarter, or by 0.04 × 10²¹ V/m² where it is small.", "The remaining notes are on the crystal's structure and ground state.", "Another structure of this formula, one built by analogy with a form of TbNi₃Ga₂, in space group P6/mmm too but with its atoms arranged differently, lies 6 meV per atom below the crystal."]}, "run_times": {"this_property": ["Our DFT code, r²SCAN single point with electric field gradients, 2 runs (6 atoms): 34 s (2,448 k-points) and 89 s (4,950 k-points) on 4 vCPUs (Intel Xeon).", "Our DFT code, r²SCAN single point (6 atoms, 1,053 k-points): 26 s on 4 vCPUs (Intel Xeon).", "Together these used 9.9 vCPU-minutes."]}}